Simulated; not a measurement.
{"material": "Nb₃Ir on β-Ga₂O₃(001)", "family": "contacts to zinc oxide and gallium oxide", "design": {"semiconductor": "beta-Ga2O3", "face": "(001)", "contact": "Nb3Ir"}, "name": "Nb₃Ir on β-Ga₂O₃(001)", "semiconductor": "beta-Ga2O3", "semiconductor_face": "(001)", "contact": "Nb3Ir", "contact_structure": "relaxed from COD 4124664", "contact_space_group": "Pm-3n", "spin": "none, so any magnetic order is left out", "terminating_element": null, "segregated_element": null, "method": "Periodic cells of alternating semiconductor and contact, each with two interfaces and its own orientation of the contact, which takes the strain. The learned potential PET-MAD chose each cell's endings and arrangement. The DFT code then relaxed all but the semiconductor's middle in r²SCAN (PAW, 480 eV). A barrier joins r²SCAN's Fermi level to the bulk's HSE06 band edges through the electrostatic potential in that middle. It and the interface energy are means of the cell's two interfaces. The interface energy is against the bulk semiconductor and the strained contact, whose strain energy is the learned potential's, at the chemical potentials given, which are in the middle of any range that is left free, and against the pure element for any added atoms. That with no reservoir has each cell at the potentials that favour it least, of those that the two crystals allow. A relaxation has settled once its forces are under 0.12 eV/Å and the next step promises under 0.03 eV, or once they are under 0.35 eV/Å and two steps have gained under 0.03 eV.", "check_against_measurements": {"summary": "This method failed its comparison with measurements on such contacts. Against published electron barriers of 28 contacts on ZnO and β-Ga₂O₃, it was 0.57 eV off (root mean square), and 0.28 eV too low on average. The difference between two contacts was 0.75 eV off, which is worse than the 0.25 eV of predicting none, as it makes barriers vary with the metal far more than measured ones do. Compounds and interface energies are unchecked. That comparison came before the search was made to favour stoichiometric faces, and a rerun of most of its cases was still worse than predicting none. The calculated gaps of ZnO and β-Ga₂O₃ are only 2.50 and 4.19 eV, against a measured 3.35 (as quoted in Allen's thesis, University of Canterbury, 2008) and 4.88 (as quoted by Mock et al., Physical Review B 96, 245205, 2017), so hole barriers are probably too low. So these values are this method's, and aren't known to be a real contact's.", "properties": {}}, "notes": ["every interface is clean and at 0 K; the search lets the outer 3 to 4 Å of each crystal mix, which for a reactive metal can take up most or all of the contact, as that may be only 11 Å thick", "the search is short and can miss the lowest arrangement, and the barriers have no image lowering or band bending", "the k-mesh is shifted to leave out the zone's centre, so states at a band's very edge aren't sampled; a negative barrier means that the Fermi level lies in the band, and its size is rough", "in choosing the cells, any more or less O than a stoichiometric face has was priced at whichever end of the semiconductor's range of chemical potentials favours it least"], "caution": "Some of these results are doubtful; see the notes after them.", "electron_barrier_eV": 0.06, "hole_barrier_eV": 4.13, "hse06_band_gap_eV": 4.19, "interface_energy_J_per_m2": 1.53, "interface_energy_with_no_reservoir_J_per_m2": 1.6, "values_are": "means over the cells", "cells_without_a_result": 0, "barrier_standard_error_eV": 0.27, "barrier_standard_error_is": "from the 0.27 eV by which such a contact's cells usually scatter", "chemical_potentials_against_the_elements_eV": {"Ga": -2.61, "O": -1.74, "Nb": -0.33, "Ir": -0.98}, "cells": [{"contact_face": "(110)", "contact_strains_percent": [5.2, -5.6], "area_angstrom2": 74.5, "formula": "Ga64Ir16Nb50O96", "electron_barrier_eV": 0.06, "hole_barrier_eV": 4.13, "interface_energy_J_per_m2": 1.53, "k_mesh": [4, 4, 1], "largest_force_eV_per_angstrom": 0.112, "relaxation_settled": true, "thickest_mixed_layer_angstrom": 2.3, "contact_atoms": 66, "contact_atoms_over_3.6_angstrom_from_the_semiconductors": 42, "structure_from_the_learned_potential": {"lattice_angstrom": [[4.557, 6.128, 0.0], [-7.596, 6.128, 0.0], [0.494, 4.458, 37.92]], "species": ["Nb", "Nb", "Nb", "Nb", "Ir", "Ir", "Ir", "Ir", "Nb", "Nb", "Nb", "Nb", "Ga", "Nb", "Nb", "O", "O", "O", "Ga", "O", "Ga", "Ga", "O", "O", "O", "Nb", "O", "Ga", "Ga", "Ga", "Ga", "O", "O", "O", "O", "O", "O", "O", "O", "Ga", "Ga", "Ga", "Ga", "O", "O", "O", "O", "Ga", "Ga", "Ga", "Ga", "O", "O", "O", "O", "O", "O", "O", "O", "Ga", "Ga", "Ga", "Ga", "O", "O", "O", "O", "Ga", "Ga", "Ga", "Ga", "O", "O", "O", "O", "O", "O", "O", "O", "Ga", "Ga", "Ga", "Ga", "O", "O", "O", "O", "Ga", "Ga", "Ga", "Ga", "O", "O", "O", "O", "O", "O", "O", "O", "Ga", "Ga", "Ga", "Ga", "O", "O", "O", "O", "Ga", "Ga", "Ga", "Ga", "O", "O", "O", "O", "O", "O", "O", "O", "Ga", "Ga", "Ga", "Ga", "O", "O", "O", "O", "Ga", "Ga", "Ga", "Ga", "O", "O", "O", "O", "O", "O", "O", "O", "Ga", "Ga", "Ga", "Ga", "O", "O", "O", "O", "Ga", "Ga", "Ga", "Ga", "O", "O", "O", "O", "O", "O", "O", "O", "Ga", "Ga", "Ga", "Ga", "O", "O", "O", "Ga", "Ga", "O", "Ga", "Ga", "O", "O", "O", "O", "Nb", "Nb", "Nb", "Nb", "Nb", "Nb", "Nb", "Ir", "Ir", "Ir", "Ir", "Nb", "Nb", "Nb", "Nb", "Nb", "Nb", "Nb", "Nb", "Nb", "Nb", "Nb", "Nb", "Ir", "Ir", "Ir", "Ir", "Nb", "Nb", "Nb", "Nb", "Nb", "Nb", "Nb", "Nb", "Nb", "Nb", "Nb", "Nb", "Ir", "Ir", "Ir", "Ir", "Nb", "Nb", "Nb", "Nb", "Nb", "Nb", "Nb", "Nb"], "cartesian_positions_angstrom": [[1.984, 3.373, -14.524], [-1.191, 3.332, -14.486], [-4.861, 6.355, -14.397], [-1.842, 6.497, -14.403], [0.624, 5.635, -13.675], [0.152, 1.151, -13.623], [-3.091, 8.724, -13.508], [-3.629, 4.02, -13.459], [-6.106, 4.927, -12.491], [2.328, 7.701, -12.466], [-0.65, 7.953, -12.402], [3.015, 4.874, -12.378], [0.386, 3.509, -12.239], [-5.155, 7.809, -12.122], [-1.843, 5.202, -12.012], [2.919, 6.387, -10.846], [-0.207, 6.43, -10.804], [-5.923, 6.248, -10.797], [-2.953, 9.567, -10.707], [-2.941, 6.069, -10.613], [0.078, 9.701, -10.473], [-1.348, 3.424, -10.122], [-2.97, 2.393, -10.129], [-1.477, 8.509, -10.148], [-4.297, 8.21, -10.017], [1.793, 3.28, -9.988], [0.102, 2.275, -9.7], [-0.012, 0.358, -9.579], [1.418, 6.677, -9.55], [-4.475, 6.397, -9.408], [-1.528, 6.705, -9.39], [-3.081, 10.812, -8.921], [1.451, 4.828, -8.874], [-4.516, 4.575, -8.857], [-1.454, 4.671, -8.73], [3.026, 6.762, -8.177], [-6.031, 6.69, -8.15], [-0.002, 6.816, -8.134], [-3.021, 6.72, -8.075], [-1.537, 10.922, -7.475], [3.064, 4.91, -7.42], [-3.004, 4.801, -7.382], [-0.015, 4.863, -7.358], [-4.617, 9.069, -7.322], [-1.551, 9.032, -7.228], [-3.011, 2.905, -7.172], [0.022, 2.937, -7.094], [-1.497, 1.931, -6.808], [-6.082, 8.032, -6.81], [-3.088, 8.12, -6.818], [-0.006, 8.133, -6.79], [-3.027, 11.308, -6.289], [-4.566, 5.132, -6.3], [1.534, 5.216, -6.283], [-1.516, 5.249, -6.241], [-0.005, 7.626, -5.05], [-1.515, 1.464, -5.048], [-3.059, 7.648, -5.067], [-6.064, 7.593, -5.052], [-3.038, 10.878, -4.484], [-4.557, 4.751, -4.484], [1.519, 4.751, -4.484], [-1.519, 4.751, -4.484], [0.0, 3.757, -4.196], [-4.557, 9.885, -4.196], [-3.038, 3.757, -4.196], [-1.519, 9.885, -4.196], [0.0, 1.848, -3.866], [-4.557, 7.976, -3.866], [1.519, 7.976, -3.866], [-1.519, 7.976, -3.866], [-3.038, 12.213, -3.178], [-4.557, 6.085, -3.178], [1.519, 6.085, -3.178], [-1.519, 6.085, -3.178], [0.0, 8.141, -2.462], [-1.519, 2.013, -2.462], [-3.038, 8.141, -2.462], [-6.076, 8.141, -2.462], [0.0, 6.251, -1.775], [3.038, 6.251, -1.775], [-3.038, 6.251, -1.775], [-6.076, 6.251, -1.775], [0.0, 4.341, -1.445], [3.038, 4.341, -1.445], [-3.038, 4.341, -1.445], [-1.519, 10.469, -1.445], [0.0, 9.476, -1.156], [-1.519, 3.348, -1.156], [-3.038, 9.476, -1.156], [1.519, 3.348, -1.156], [0.0, 0.476, -0.616], [-4.557, 6.604, -0.616], [1.519, 6.604, -0.616], [-1.519, 6.604, -0.616], [0.0, 9.008, 0.616], [-1.519, 2.88, 0.616], [-3.038, 9.008, 0.616], [1.519, 2.88, 0.616], [0.0, 0.008, 1.156], [-4.557, 6.136, 1.156], [1.519, 6.136, 1.156], [-1.519, 6.136, 1.156], [0.0, 5.143, 1.445], [3.038, 5.143, 1.445], [-3.038, 5.143, 1.445], [-6.076, 5.143, 1.445], [0.0, 3.233, 1.775], [-4.557, 9.361, 1.775], [-3.038, 3.233, 1.775], [-1.519, 9.361, 1.775], [0.0, 1.343, 2.462], [-4.557, 7.471, 2.462], [1.519, 7.471, 2.462], [-1.519, 7.471, 2.462], [0.0, 9.527, 3.178], [-1.519, 3.399, 3.178], [-3.038, 9.527, 3.178], [1.519, 3.399, 3.178], [0.0, 7.636, 3.866], [-1.519, 1.509, 3.866], [-3.038, 7.636, 3.866], [-6.076, 7.636, 3.866], [0.0, 5.727, 4.196], [3.038, 5.727, 4.196], [-3.038, 5.727, 4.196], [-6.076, 5.727, 4.196], [-4.557, 4.734, 4.484], [-1.519, 4.734, 4.484], [-3.038, 10.861, 4.484], [1.519, 4.734, 4.484], [-0.003, 1.889, 5.048], [-4.553, 7.984, 5.047], [1.514, 8.017, 5.054], [-1.514, 7.989, 5.046], [-4.546, 4.341, 6.307], [-1.52, 4.313, 6.3], [-3.045, 10.382, 6.245], [1.512, 4.261, 6.271], [-1.496, 7.487, 6.782], [-4.56, 7.486, 6.786], [-0.014, 1.441, 6.808], [1.52, 7.565, 6.814], [-6.102, 6.578, 7.171], [3.03, 6.581, 7.162], [0.028, 6.554, 7.212], [-3.024, 6.578, 7.244], [3.044, 4.655, 7.366], [-1.548, 10.8, 7.388], [-0.004, 4.624, 7.439], [-3.017, 4.681, 7.479], [-1.54, 8.855, 8.071], [-4.547, 8.815, 8.12], [-3.044, 2.782, 8.155], [0.002, 2.719, 8.195], [-3.071, 10.925, 8.718], [1.551, 4.745, 8.779], [-4.603, 4.857, 8.887], [-1.486, 4.795, 8.937], [-0.049, 9.115, 9.374], [-3.026, 8.885, 9.385], [1.625, 2.877, 9.486], [-1.503, 2.952, 9.575], [-0.048, 7.288, 9.979], [2.932, 7.188, 9.995], [-6.1, 7.146, 10.052], [-3.104, 12.196, 10.074], [1.313, 5.931, 10.159], [-3.076, 7.024, 10.219], [-4.68, 5.916, 10.474], [-1.47, 6.038, 10.543], [-1.57, 9.395, 10.611], [-4.331, 9.175, 10.78], [-3.144, 3.326, 10.812], [0.217, 3.184, 10.845], [-2.528, 10.449, 11.999], [0.658, 7.881, 12.074], [2.856, 6.273, 12.191], [-3.721, 7.733, 12.393], [0.932, 1.914, 12.397], [0.127, 4.652, 12.443], [-2.784, 4.57, 12.497], [-5.238, 5.604, 13.273], [-1.302, 6.987, 13.524], [2.635, 3.98, 13.594], [-1.526, 2.398, 13.618], [0.46, 9.395, 14.407], [-2.547, 9.228, 14.434], [-0.072, 0.142, 14.451], [1.246, 6.261, 14.494], [0.535, 3.208, 15.28], [-3.294, 6.243, 15.294], [-1.38, 4.734, 15.282], [-5.157, 7.805, 15.266], [-0.621, 7.796, 16.206], [3.188, 4.742, 16.195], [2.439, 7.816, 16.195], [-1.354, 10.882, 16.198], [-3.454, 3.957, 17.144], [0.339, 0.919, 17.153], [0.714, 5.504, 17.164], [-3.092, 8.569, 17.136], [-1.757, 6.257, 18.03], [2.047, 3.199, 18.041], [-0.985, 3.223, 18.039], [-4.793, 6.286, 18.041], [2.811, 6.272, 18.932], [-1.003, 9.327, 18.934], [0.903, 7.798, 18.973], [-2.892, 10.867, 18.969], [-2.898, 4.745, 19.858], [0.91, 1.7, 19.886], [0.147, 4.732, 19.878], [-3.651, 7.787, 19.878], [-1.192, 7.031, 20.761], [2.607, 3.976, 20.766], [-1.553, 2.446, 20.751], [-5.364, 5.501, 20.772], [0.498, 9.324, 21.663], [4.337, 6.265, 21.7], [1.303, 6.269, 21.693], [-2.538, 9.329, 21.727], [0.55, 3.242, 22.7], [-3.284, 6.247, 22.644], [-1.373, 4.738, 22.596], [-5.168, 7.81, 22.634]]}, "structure_relaxed_in_r2scan": {"lattice_angstrom": [[4.557, 6.128, 0.0], [-7.596, 6.128, 0.0], [0.444, 4.442, 37.943]], "species": ["Nb", "Nb", "Nb", "Nb", "Ir", "Ir", "Ir", "Ir", "Nb", "Nb", "Nb", "Nb", "Ga", "Nb", "Nb", "O", "O", "O", "Ga", "O", "Ga", "Ga", "O", "O", "O", "Nb", "O", "Ga", "Ga", "Ga", "Ga", "O", "O", "O", "O", "O", "O", "O", "O", "Ga", "Ga", "Ga", "Ga", "O", "O", "O", "O", "Ga", "Ga", "Ga", "Ga", "O", "O", "O", "O", "O", "O", "O", "O", "Ga", "Ga", "Ga", "Ga", "O", "O", "O", "O", "Ga", "Ga", "Ga", "Ga", "O", "O", "O", "O", "O", "O", "O", "O", "Ga", "Ga", "Ga", "Ga", "O", "O", "O", "O", "Ga", "Ga", "Ga", "Ga", "O", "O", "O", "O", "O", "O", "O", "O", "Ga", "Ga", "Ga", "Ga", "O", "O", "O", "O", "Ga", "Ga", "Ga", "Ga", "O", "O", "O", "O", "O", "O", "O", "O", "Ga", "Ga", "Ga", "Ga", "O", "O", "O", "O", "Ga", "Ga", "Ga", "Ga", "O", "O", "O", "O", "O", "O", "O", "O", "Ga", "Ga", "Ga", "Ga", "O", "O", "O", "O", "Ga", "Ga", "Ga", "Ga", "O", "O", "O", "O", "O", "O", "O", "O", "Ga", "Ga", "Ga", "Ga", "O", "O", "O", "Ga", "Ga", "O", "Ga", "Ga", "O", "O", "O", "O", "Nb", "Nb", "Nb", "Nb", "Nb", "Nb", "Nb", "Ir", "Ir", "Ir", "Ir", "Nb", "Nb", "Nb", "Nb", "Nb", "Nb", "Nb", "Nb", "Nb", "Nb", "Nb", "Nb", "Ir", "Ir", "Ir", "Ir", "Nb", "Nb", "Nb", "Nb", "Nb", "Nb", "Nb", "Nb", "Nb", "Nb", "Nb", "Nb", "Ir", "Ir", "Ir", "Ir", "Nb", "Nb", "Nb", "Nb", "Nb", "Nb", "Nb", "Nb"], "cartesian_positions_angstrom": [[1.997, 3.387, -14.53], [-1.074, 3.335, -14.477], [-4.744, 6.438, -14.42], [-1.755, 6.524, -14.404], [0.701, 5.715, -13.714], [0.264, 1.146, -13.677], [-3.023, 8.793, -13.59], [-3.551, 4.039, -13.565], [-5.988, 4.972, -12.501], [2.321, 7.687, -12.495], [-0.559, 7.971, -12.384], [3.142, 4.878, -12.523], [0.473, 3.626, -12.2], [-5.134, 7.917, -12.116], [-1.859, 5.185, -12.052], [2.927, 6.381, -10.896], [-0.215, 6.404, -10.784], [-5.938, 6.357, -10.758], [-2.904, 9.5, -10.851], [-2.941, 6.035, -10.597], [-0.012, 9.729, -10.423], [-1.43, 3.428, -10.159], [-3.042, 2.349, -10.175], [-1.502, 8.462, -10.106], [-4.271, 8.22, -10.05], [1.669, 3.095, -9.892], [-0.047, 2.21, -9.631], [-0.058, 0.306, -9.663], [1.397, 6.63, -9.596], [-4.46, 6.415, -9.415], [-1.537, 6.675, -9.393], [-3.056, 10.866, -8.832], [1.483, 4.794, -8.922], [-4.529, 4.602, -8.796], [-1.474, 4.651, -8.691], [2.963, 6.761, -8.153], [-5.978, 6.744, -8.103], [-0.01, 6.79, -8.107], [-3.014, 6.73, -8.048], [-1.542, 10.971, -7.475], [3.074, 4.937, -7.445], [-3.01, 4.818, -7.378], [-0.016, 4.876, -7.375], [-4.606, 9.092, -7.261], [-1.54, 9.069, -7.149], [-3.021, 2.922, -7.115], [0.026, 2.948, -7.034], [-1.501, 1.933, -6.829], [-6.072, 8.045, -6.782], [-3.076, 8.134, -6.825], [-0.007, 8.122, -6.799], [-3.033, 11.351, -6.252], [-4.56, 5.165, -6.266], [1.531, 5.203, -6.273], [-1.512, 5.258, -6.217], [-0.004, 7.637, -5.03], [-1.516, 1.492, -5.034], [-3.057, 7.667, -5.047], [-6.064, 7.612, -5.014], [-3.038, 10.878, -4.484], [-4.557, 4.751, -4.484], [1.519, 4.751, -4.484], [-1.519, 4.751, -4.484], [0.0, 3.757, -4.196], [-4.557, 9.885, -4.196], [-3.038, 3.757, -4.196], [-1.519, 9.885, -4.196], [0.0, 1.848, -3.866], [-4.557, 7.976, -3.866], [1.519, 7.976, -3.866], [-1.519, 7.976, -3.866], [-3.038, 12.213, -3.178], [-4.557, 6.085, -3.178], [1.519, 6.085, -3.178], [-1.519, 6.085, -3.178], [0.0, 8.141, -2.462], [-1.519, 2.013, -2.462], [-3.038, 8.141, -2.462], [-6.076, 8.141, -2.462], [0.0, 6.251, -1.775], [3.038, 6.251, -1.775], [-3.038, 6.251, -1.775], [-6.076, 6.251, -1.775], [0.0, 4.341, -1.445], [3.038, 4.341, -1.445], [-3.038, 4.341, -1.445], [-1.519, 10.469, -1.445], [0.0, 9.476, -1.156], [-1.519, 3.348, -1.156], [-3.038, 9.476, -1.156], [1.519, 3.348, -1.156], [0.0, 0.476, -0.616], [-4.557, 6.604, -0.616], [1.519, 6.604, -0.616], [-1.519, 6.604, -0.616], [0.0, 9.008, 0.616], [-1.519, 2.88, 0.616], [-3.038, 9.008, 0.616], [1.519, 2.88, 0.616], [0.0, 0.008, 1.156], [-4.557, 6.136, 1.156], [1.519, 6.136, 1.156], [-1.519, 6.136, 1.156], [0.0, 5.143, 1.445], [3.038, 5.143, 1.445], [-3.038, 5.143, 1.445], [-6.076, 5.143, 1.445], [0.0, 3.233, 1.775], [-4.557, 9.361, 1.775], [-3.038, 3.233, 1.775], [-1.519, 9.361, 1.775], [0.0, 1.343, 2.462], [-4.557, 7.471, 2.462], [1.519, 7.471, 2.462], [-1.519, 7.471, 2.462], [0.0, 9.527, 3.178], [-1.519, 3.399, 3.178], [-3.038, 9.527, 3.178], [1.519, 3.399, 3.178], [0.0, 7.636, 3.866], [-1.519, 1.509, 3.866], [-3.038, 7.636, 3.866], [-6.076, 7.636, 3.866], [0.0, 5.727, 4.196], [3.038, 5.727, 4.196], [-3.038, 5.727, 4.196], [-6.076, 5.727, 4.196], [-4.557, 4.734, 4.484], [-1.519, 4.734, 4.484], [-3.038, 10.861, 4.484], [1.519, 4.734, 4.484], [-0.003, 1.864, 5.024], [-4.554, 7.966, 5.022], [1.512, 7.992, 5.034], [-1.516, 7.969, 5.03], [-4.554, 4.32, 6.283], [-1.524, 4.287, 6.269], [-3.044, 10.359, 6.219], [1.506, 4.245, 6.244], [-1.504, 7.482, 6.792], [-4.564, 7.472, 6.781], [-0.02, 1.418, 6.804], [1.511, 7.554, 6.822], [-6.105, 6.55, 7.109], [3.021, 6.554, 7.098], [0.017, 6.532, 7.156], [-3.031, 6.548, 7.179], [3.037, 4.626, 7.366], [-1.547, 10.777, 7.401], [-0.014, 4.599, 7.444], [-3.02, 4.652, 7.489], [-1.542, 8.838, 8.072], [-4.549, 8.803, 8.079], [-3.069, 2.763, 8.132], [0.002, 2.703, 8.152], [-3.077, 10.917, 8.676], [1.54, 4.741, 8.749], [-4.606, 4.852, 8.866], [-1.503, 4.781, 8.87], [-0.059, 9.117, 9.413], [-3.04, 8.9, 9.398], [1.614, 2.866, 9.474], [-1.493, 2.944, 9.593], [-0.036, 7.301, 10.017], [2.949, 7.19, 9.975], [-6.128, 7.147, 10.054], [-3.116, 12.153, 10.09], [1.333, 5.909, 10.187], [-3.056, 7.04, 10.244], [-4.7, 5.91, 10.504], [-1.461, 6.011, 10.538], [-1.61, 9.442, 10.613], [-4.402, 9.138, 10.719], [-3.132, 3.321, 10.776], [0.167, 3.195, 10.796], [-2.481, 10.502, 12.085], [0.694, 7.9, 12.098], [2.901, 6.325, 12.216], [-3.693, 7.79, 12.372], [0.995, 2.053, 12.39], [0.089, 4.715, 12.475], [-2.801, 4.557, 12.514], [-5.169, 5.731, 13.296], [-1.212, 6.978, 13.597], [2.63, 3.988, 13.623], [-1.477, 2.468, 13.639], [0.47, 9.394, 14.416], [-2.525, 9.245, 14.429], [-0.026, 0.197, 14.421], [1.308, 6.268, 14.488], [0.556, 3.21, 15.345], [-3.256, 6.279, 15.319], [-1.362, 4.745, 15.334], [-5.118, 7.83, 15.281], [-0.595, 7.809, 16.232], [3.25, 4.769, 16.23], [2.463, 7.83, 16.236], [-1.324, 10.906, 16.213], [-3.443, 3.966, 17.148], [0.37, 0.932, 17.161], [0.756, 5.531, 17.158], [-3.063, 8.591, 17.145], [-1.733, 6.276, 18.039], [2.083, 3.232, 18.053], [-0.951, 3.244, 18.056], [-4.761, 6.304, 18.057], [2.846, 6.293, 18.957], [-0.976, 9.338, 18.928], [0.932, 7.809, 18.972], [-2.858, 10.889, 18.964], [-2.864, 4.759, 19.847], [0.955, 1.722, 19.876], [0.177, 4.744, 19.856], [-3.644, 7.793, 19.865], [-1.162, 7.056, 20.762], [2.658, 4.009, 20.791], [-1.527, 2.45, 20.763], [-5.333, 5.501, 20.768], [0.513, 9.348, 21.663], [4.395, 6.3, 21.703], [1.323, 6.274, 21.671], [-2.503, 9.336, 21.71], [0.566, 3.241, 22.68], [-3.244, 6.279, 22.58], [-1.35, 4.758, 22.55], [-5.132, 7.828, 22.601]]}}], "notes_on_the_results": {"notes": ["at electron barriers under 0.31 eV the Fermi level is inside r²SCAN's own conduction band, whose electrons may hold the barrier up", "in its cell the two crystals have mixed, so the interface isn't abrupt: the barrier there is that of the mixed layer found, and not of the contact's own crystal and face, and the interface energy includes the heat of that reaction, as far as this thin cell and short search let it go", "the search could add or remove atoms at the chemical potentials given, as if from a reservoir, and the interface energy includes what that gained; had the two crystals been their only source, with pure elements left over, the same cells would give 1.60 J/m², or less if those elements reacted in turn", "the valence edge is the highest level on the k-mesh, without spin–orbit coupling, so the gap and the hole barrier may be a little over this method's converged values"]}, "run_times": ["structure search with the learned potential PET-MAD (226 atoms): 1,304 s on 16 vCPUs (AMD EPYC).", "r²SCAN relaxation (226 atoms): 410 s on 16 vCPUs (AMD EPYC).", "r²SCAN single point (226 atoms): 748 s on 60 vCPUs (AMD EPYC)."]}